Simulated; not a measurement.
{"formula": "K6Sn3As5", "space_group": "Pmmn", "property": "relaxed structure and formation energy", "method": {"name": "r²SCAN+rVV10", "program": "dft"}, "notes": ["A learned potential took the relaxation's first steps, and DFT finished it. No distortion of lower symmetry was looked for, except any that an order of spins or orbitals brings, so the crystal may be unstable against one.", "The values with spin–orbit coupling rest on a further run, with no atom moved. All the others leave it out.", "The hull is built from a list of measured and predicted phases of these elements, in the same method. Most of those were relaxed by a learned potential and then loosely by DFT, which in a few left the potential's cell as it was.", "A label such as K1 counts that element's sites, in the structure's order.", "The formation energy is relative to bcc K, grey Sn and grey As.", "Our list of phases has no other structure of this formula, so none was compared."], "caution": "Some of these results are doubtful; see the notes after them.", "values": {"formation_energy_eV_per_atom": -0.57, "energy_above_hull_meV_per_atom": 0, "cohesive_energy_eV_per_atom": 2.8, "band_gap_eV": 0.93, "gap_is_direct": true, "least_direct_gap_eV": 0.93, "density_g_per_cm3": 3.74, "volume_Å3_per_atom": 30.58, "magnetic_order": "none", "formation_energy_with_spin_orbit_eV_per_atom": -0.569, "band_gap_with_spin_orbit_eV": 0.92, "least_direct_gap_with_spin_orbit_eV": 0.92, "dimensions_of_bonding": 3, "is_polar": false, "nearest_neighbours_Å": {"Sn–As": 2.6, "K–As": 3.27}, "neighbours": {"K1": "6 As (4 at 3.41 to 3.53 and 2 at 3.99 Å) and 8 K (4 at 3.77 and 4 at 3.82 Å) [KAs₆ octahedron, uneven bonds]", "K2": "6 As (4 at 3.52 and 2 at 3.95 Å) and 4 Sn (2 at 3.72 and 2 at 3.78 Å)", "K3": "6 As at 3.46 to 3.87 Å and 2 Sn at 3.71 Å", "K4 and K5": "5 As at 3.27 to 3.61 Å", "Sn1": "3 As (2 at 2.71 and 1 at 2.74 Å) [SnAs₃ trigonal pyramid]", "Sn2": "3 As (2 at 2.65 and 1 at 2.67 Å) and 1 Sn at 3.02 Å [SnAs₃, with angles of 102 and 105°]", "Sn3": "4 As (2 at 2.60 and 2 at 2.67 Å) [SnAs₄ tetrahedron, angles 94 to 115°]", "As1 and As3": "2 Sn at 2.67 to 2.74 Å (86 to 102° apart) and 7 K at 3.36 to 3.99 Å", "As2": "2 Sn at 2.67 Å (86° apart) and 7 K (4 at 3.34, 1 at 3.43 and 2 at 3.87 Å)", "As4": "2 Sn at 2.71 Å (88° apart) and 6 K (5 at 3.32 to 3.41 and 1 at 3.95 Å)", "As5": "2 Sn at 2.60 and 2.65 Å (103° apart) and 6 K at 3.27 to 3.52 Å"}, "shortest_distances_of_other_pairs_Å": {"K–Sn": 3.65}, "lowest_mixture_of_other_formulas": [{"formula": "KSnAs", "space_group": "P6_3mc", "share_of_atoms": 0.536, "formation_energy_eV_per_atom": -0.504, "structure_is_from": "the Materials Project"}, {"formula": "K5SnAs3", "space_group": "P2_1/c", "share_of_atoms": 0.321, "formation_energy_eV_per_atom": -0.589, "structure_is_from": "the Materials Project"}, {"formula": "KAs", "space_group": "P2_12_12_1", "share_of_atoms": 0.143, "formation_energy_eV_per_atom": -0.592, "structure_is_from": "the Materials Project"}], "energy_above_that_mixture_meV_per_atom": -26}, "measured": ["Measured at an unlisted temperature: a = 10.728 Å, b = 14.800 Å and c = 10.934 Å (Klein and Eisenmann, Materials Research Bulletin, 1988; COD 1008519). The relaxed volume is 1.3% smaller. In the measured cell, the relaxed fractional coordinates put every atom within 0.06 Å of its measured place.", "Measured: volume 31.00 Å³/atom (diffraction)."], "structure": {"origin_choice": 2, "cell": {"a": 10.699, "b": 14.723, "c": 10.873}, "sites": [["K", "2a", 0.25, 0.25, 0.0985], ["K", "2b", 0.25, 0.75, 0.5847], ["K", "4e", 0.25, 0.0306, 0.5867], ["K", "8g", 0.0432, 0.1014, 0.8944], ["K", "8g", 0.0478, 0.1014, 0.2984], ["Sn", "4e", 0.25, 0.6228, 0.8799], ["Sn", "4e", 0.25, 0.6475, 0.2658], ["Sn", "4f", 0.0805, 0.25, 0.6034], ["As", "2a", 0.25, 0.25, 0.4236], ["As", "2a", 0.25, 0.25, 0.7831], ["As", "4e", 0.25, 0.5207, 0.0901], ["As", "4f", 0.5686, 0.25, 0.0986], ["As", "8g", 0.0581, 0.6054, 0.4086]], "relaxed_in": "r²SCAN+rVV10", "before_relaxation": {"source": "a measured one from the Crystallography Open Database", "space_group": "Pmmn", "origin_choice": 2, "cell": {"a": 10.728, "b": 14.8, "c": 10.934}, "sites": [["K", "2a", 0.25, 0.25, 0.1008], ["K", "2b", 0.25, 0.75, 0.5839], ["K", "4e", 0.25, 0.0297, 0.5876], ["K", "8g", 0.044, 0.1015, 0.8958], ["K", "8g", 0.0488, 0.101, 0.2997], ["Sn", "4e", 0.25, 0.624, 0.8807], ["Sn", "4e", 0.25, 0.6492, 0.2663], ["Sn", "4f", 0.0808, 0.25, 0.6048], ["As", "2a", 0.25, 0.25, 0.4271], ["As", "2a", 0.25, 0.25, 0.7828], ["As", "4e", 0.25, 0.5244, 0.0906], ["As", "4f", 0.569, 0.25, 0.1005], ["As", "8g", 0.0581, 0.6064, 0.4071]]}}, "notes_on_the_results": {"notes": ["Through its 3 As, Sn1 shares an edge with 1 Sn, and a corner with 1 Sn (Sn–As–Sn 102°). Through its 3 As, Sn2 shares corners with 3 Sn (Sn–As–Sn 102 to 103°). Through its 4 As, Sn3 shares an edge with 1 Sn, and corners with 2 Sn (Sn–As–Sn 103°). That count leaves out K.", "The relaxed crystal is itself among the listed phases, one from the Materials Project, and the Materials Project or the COD lists a sample in its space group.", "No moments survive from a start with parallel spins.", "The band gap is direct, at Γ.", "At its size, the gap in r²SCAN+rVV10 is typically 20 to 40% too narrow, by our tests, and can be under half the real one."], "on_the_method": {"known_error": "On compounds with a large volume per atom in our tests, it missed measured formation enthalpies by 0.06 eV per atom and volumes by 1.7% on average. Its competing phases and elements may have used any of our builds. Put on one zero, their energies agreed within 0.13 meV per atom in nine of ten, but about one magnetic run in fifty ended in another state."}}, "run_times": {"relaxation_and_ground_state": ["The learned potential PET-MAD, first guess at the structure, which DFT may not use (56 atoms): 16 s on 4 vCPUs (AMD EPYC).", "r²SCAN+rVV10 single point, 3 runs (56 atoms): from 28 s (8 k-points) to 58 s (8 k-points, spin-polarised) on 16 vCPUs (Intel Xeon), summing to 2.0 min.", "r²SCAN+rVV10 relaxation (56 atoms, 18 k-points, 6 steps): 1.9 min on 16 vCPUs (Intel Xeon).", "r²SCAN+rVV10 single point with band energies, 2 runs (56 atoms, 24 k-points): 51 s (bands at 4 k-points) and 3.2 min (bands at 47 k-points) on 16 vCPUs (Intel Xeon).", "r²SCAN+rVV10+SOC single point with band energies (56 atoms, 8 k-points, bands at 15 k-points): 3.6 min on 16 vCPUs (Intel Xeon).", "Together these used 3.1 vCPU-hours."]}}